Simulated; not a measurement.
{"material": "amorphous SiO₂/largely crystalline HfO₂ with an oxide layer of 50% Bi and 50% Rb", "family": "dipole layers between amorphous silica and largely crystalline hafnia", "design": {"dopant": "Rb", "codopant": "Bi", "share": 50}, "added_cations_1e14_per_cm2": {"Bi": 3.63, "Rb": 3.63}, "method": "Learned potentials made this structure. NEP89 quenched the two films, and PET-MAD relaxed them, and then, with every mass set to 25 u, melted the middle of the stack at 5000 K, held it at 3200 K for 4.5 ps, cooled it to 1400 K in 9 ps and then to 100 K, and relaxed it. r²SCAN at 500 eV (PAW, Γ point, dipole correction) then relaxed it for up to 12 steps, towards 0.12 eV/Å. Atoms tagged 0 stayed where the potentials put them, and those tagged 2 moved as one body. The undoped stacks' and crystalline oxides' values were calculated beforehand in the DFT code, with the same PAW files. A threshold shift is the vacuum step of a blank, which is the same stack with a layer of HfO₂, less this stack's.", "check_against_measurements": "This method missed its check: for six elements, differences between mean shifts were 0.32 V off, where 0.25 was allowed and predicting no change gives 0.44. That supports a large change's direction, and not its size. The other quantities are unchecked. No measured shift was compared for Bi. No measured shift was compared for Rb.", "limits": "There is no silicon channel, gate metal or fixed charge, and the layer was put at the interface by hand. The potentials have no explicit long-range electrostatics. PET-MAD's energies favour large dipoles more than r²SCAN's do, so it probably exaggerates differences between layers. The slab's free faces can set its gap. The melt's height is fixed by an assumed volume for each oxide, which the added thickness mostly repeats.", "note": "This is one small glass. Its step scatters from glass to glass by 0.6 to 1.2 V, depending on the layer, so only the mean of many is a prediction. A state's shares are as the DFT code divides it among the atoms, and another division would give other shares.", "zero_of_the_shifts": "The blank only adds HfO₂ to HfO₂, which should shift nothing, yet its vacuum step lies 0.26 ± 0.05 V from that of the stack with no layer, for an unknown cause. So the zero of these shifts is unsure by about that much, and those from the blank were mostly more negative than the measured ones.", "threshold_shift_of_all_cells_V": {"mean": -1.422, "standard_error": 0.084, "cells": 125, "mean_from_the_stack_with_no_layer": -1.171}, "r2SCAN": {"vacuum_step_hafnia_less_silica_eV": -2.003, "slab_gap_eV": 3.539, "highest_filled_state_shares": {"Si": 0.04, "O": 0.93, "Hf": 0.0, "Rb": 0.03, "Bi": 0.0}, "lowest_empty_state_shares": {"Si": 0.0, "O": 0.44, "Hf": 0.22, "Rb": 0.0, "Bi": 0.34}, "threshold_shift_V": 0.755, "largest_force_left_eV_per_angstrom": 0.085, "dopants": {"Bi": {"effective_coordination_number": 3.32, "oxygen_bond_angstrom": 2.137, "share_of_its_oxygens_on_Si": 0.31, "share_of_its_oxygens_on_Hf": 0.69}, "Rb": {"effective_coordination_number": 5.84, "oxygen_bond_angstrom": 2.921, "share_of_its_oxygens_on_Si": 0.65, "share_of_its_oxygens_on_Hf": 0.43}}, "Si_O_Si_bridges": 44, "oxygens_on_one_Si": 8, "O_O_bonds": 0}, "structure_from_the_learned_potentials": {"cell_angstrom": [10.5, 10.5, 30.0], "elements": "Si O O O O O O Si O Si O O Si O Si Si O O O O O O O Si O Si Si Si O Si O O Si O Si O O O Si Si O O O O O O Si Si O O O O O O Si Si O O O O O Si Si O O O O Si O Si O Si Hf O O Hf O O Hf Hf Hf O O Hf O O Hf O O O O O O Hf Hf O O Hf O O O O O O O O Hf O O Hf O O Hf Hf O O Hf O O O O O O Hf O Hf O O O Hf O O O Hf Hf Hf Hf O O O O O Hf Hf Rb Rb Bi Bi O O O Rb Rb O O O Bi Bi O O", "tags": "1110101010101110100110010101011000111110100101100001110011010011010000012111122211122211212122121112111211122212212212112221211112122121212122221111111111111111", "positions_angstrom": [[5.687, 4.34, 13.323], [3.545, 9.731, 10.816], [9.506, 5.989, 12.996], [4.388, 4.452, 6.36], [3.131, 6.995, 10.804], [7.135, 4.186, 6.293], [1.9, 0.938, 11.981], [8.097, 5.47, 6.668], [4.741, 3.479, 14.344], [2.338, 1.19, 6.104], [6.325, 1.485, 10.101], [5.652, 2.505, 7.737], [6.199, 7.578, 9.902], [7.098, 6.244, 10.252], [9.357, 7.515, 13.452], [0.326, 8.301, 8.729], [9.456, 10.353, 10.552], [5.387, 7.601, 8.338], [7.51, 8.94, 7.271], [7.209, 0.913, 12.636], [1.595, 5.954, 12.939], [2.685, 3.723, 8.072], [7.8, 0.941, 7.862], [10.044, 3.338, 10.452], [9.202, 10.196, 5.716], [6.185, 1.716, 11.745], [0.176, 9.542, 6.047], [0.277, 4.962, 12.748], [9.549, 5.746, 5.968], [3.307, 0.806, 11.214], [8.848, 8.472, 12.24], [5.148, 8.707, 6.076], [6.307, 1.23, 8.509], [0.181, 9.492, 7.661], [1.701, 7.546, 13.096], [4.738, 5.478, 12.59], [9.67, 7.937, 9.77], [5.395, 7.72, 11.345], [7.462, 4.915, 9.393], [5.132, 10.328, 6.332], [6.85, 4.991, 14.247], [1.743, 5.409, 6.132], [5.978, 4.854, 8.574], [8.436, 3.774, 10.083], [0.517, 6.892, 7.939], [3.294, 1.794, 9.913], [4.192, 6.868, 12.047], [0.481, 6.482, 6.365], [0.49, 7.967, 5.579], [2.345, 2.781, 5.647], [3.814, 0.568, 5.787], [7.233, 8.837, 10.062], [1.768, 8.693, 9.297], [9.719, 2.337, 11.666], [2.765, 4.144, 6.502], [6.256, 7.944, 7.007], [6.194, 3.341, 12.125], [0.403, 7.96, 14.052], [8.501, 5.274, 8.244], [4.606, 1.229, 12.088], [6.557, 0.323, 5.669], [7.849, 10.387, 6.6], [8.742, 8.917, 10.656], [1.38, 8.543, 11.847], [1.267, 0.123, 5.475], [0.721, 2.709, 9.467], [5.297, 0.058, 7.958], [2.272, 2.344, 8.818], [1.971, 1.234, 7.688], [5.749, 4.013, 7.183], [7.004, 6.656, 6.388], [2.514, 8.504, 10.658], [9.979, 2.245, 24.09], [7.115, 2.312, 18.74], [7.175, 3.986, 20.793], [8.347, 7.445, 19.159], [9.883, 7.61, 20.559], [3.581, 3.994, 24.517], [2.139, 7.492, 22.995], [4.73, 5.742, 24.083], [0.688, 6.021, 20.404], [9.277, 0.809, 17.212], [4.332, 6.35, 19.32], [9.978, 5.744, 24.099], [5.979, 5.743, 22.498], [6.021, 0.492, 24.464], [0.911, 2.11, 20.364], [4.633, 3.859, 20.171], [8.83, 7.495, 24.525], [3.894, 9.143, 17.803], [8.833, 0.501, 24.525], [1.96, 0.455, 20.922], [8.831, 3.993, 24.52], [4.728, 9.239, 24.089], [0.482, 9.326, 20.411], [0.729, 9.237, 22.513], [8.339, 4.437, 16.722], [8.299, 4.104, 18.662], [0.329, 3.854, 13.858], [0.772, 3.996, 24.463], [4.599, 0.934, 19.54], [8.708, 7.145, 17.231], [1.655, 5.66, 18.709], [3.257, 9.241, 22.701], [7.034, 7.298, 20.859], [4.242, 1.458, 16.588], [4.992, 7.54, 17.832], [8.508, 2.245, 22.701], [0.773, 0.494, 24.463], [7.394, 7.494, 22.992], [7.037, 0.456, 20.71], [3.581, 7.492, 24.516], [9.98, 9.243, 24.1], [5.876, 5.617, 20.41], [8.508, 9.246, 22.714], [3.253, 5.742, 22.7], [8.643, 0.854, 19.101], [0.736, 2.243, 22.508], [2.238, 2.352, 18.785], [9.953, 0.625, 20.629], [0.727, 5.747, 22.511], [3.26, 2.241, 22.706], [6.022, 3.999, 24.464], [5.883, 2.257, 20.351], [3.582, 0.49, 24.52], [3.016, 0.506, 17.829], [1.699, 4.038, 20.816], [9.159, 9.351, 19.012], [9.436, 5.511, 19.452], [7.396, 0.495, 22.997], [1.868, 7.617, 20.878], [8.506, 5.745, 22.71], [6.021, 7.489, 24.459], [7.572, 6.183, 15.861], [7.392, 3.995, 22.991], [3.02, 4.282, 18.96], [4.728, 2.242, 24.096], [1.291, 9.844, 18.64], [5.982, 2.249, 22.513], [9.728, 2.695, 19.25], [0.772, 7.494, 24.473], [5.982, 9.238, 22.506], [2.143, 3.992, 22.991], [2.145, 0.491, 22.992], [2.395, 2.198, 14.396], [5.933, 9.363, 13.87], [10.283, 0.527, 12.318], [5.322, 9.506, 20.311], [0.236, 4.632, 11.159], [3.364, 7.693, 13.278], [6.885, 5.699, 18.68], [0.723, 5.444, 16.153], [8.518, 2.619, 14.518], [1.705, 0.39, 16.328], [3.725, 4.318, 17.129], [8.284, 7.621, 14.621], [5.3, 3.204, 16.356], [0.057, 9.694, 16.878], [6.487, 8.553, 18.646], [5.762, 6.897, 16.164]]}, "structure_after_r2SCAN": {"cell_angstrom": [10.5, 10.5, 30.0], "elements": "Si O O O O O O Si O Si O O Si O Si Si O O O O O O O Si O Si Si Si O Si O O Si O Si O O O Si Si O O O O O O Si Si O O O O O O Si Si O O O O O Si Si O O O O Si O Si O Si Hf O O Hf O O Hf Hf Hf O O Hf O O Hf O O O O O O Hf Hf O O Hf O O O O O O O O Hf O O Hf O O Hf Hf O O Hf O O O O O O Hf O Hf O O O Hf O O O Hf Hf Hf Hf O O O O O Hf Hf Rb Rb Bi Bi O O O Rb Rb O O O Bi Bi O O", "tags": "1110101010101110100110010101011000111110100101100001110011010011010000012111122211122211212122121112111211122212212212112221211112122121212122221111111111111111", "positions_angstrom": [[5.568, 4.356, 13.283], [3.545, 9.738, 10.822], [9.422, 6.034, 12.882], [4.388, 4.452, 6.36], [3.078, 7.008, 10.754], [7.135, 4.186, 6.293], [1.88, 0.926, 11.972], [8.097, 5.47, 6.668], [4.623, 3.503, 14.31], [2.338, 1.19, 6.104], [6.31, 1.491, 10.1], [5.652, 2.505, 7.737], [6.186, 7.567, 9.893], [7.1, 6.246, 10.245], [9.301, 7.535, 13.406], [0.326, 8.301, 8.729], [9.443, 10.367, 10.508], [5.387, 7.601, 8.338], [7.51, 8.94, 7.271], [7.208, 0.914, 12.61], [1.518, 5.951, 12.882], [2.685, 3.723, 8.072], [7.8, 0.941, 7.862], [10.019, 3.326, 10.413], [9.202, 10.196, 5.716], [6.166, 1.72, 11.738], [0.176, 9.542, 6.047], [0.182, 4.986, 12.687], [9.549, 5.746, 5.968], [3.293, 0.811, 11.214], [8.808, 8.53, 12.223], [5.148, 8.707, 6.076], [6.307, 1.23, 8.509], [0.181, 9.492, 7.661], [1.646, 7.535, 13.051], [4.605, 5.417, 12.478], [9.66, 7.944, 9.766], [5.358, 7.682, 11.326], [7.458, 4.915, 9.387], [5.132, 10.328, 6.332], [6.669, 5.11, 14.198], [1.743, 5.409, 6.132], [5.978, 4.854, 8.574], [8.405, 3.742, 10.054], [0.517, 6.892, 7.939], [3.291, 1.802, 9.917], [4.125, 6.847, 11.992], [0.481, 6.482, 6.365], [0.49, 7.967, 5.579], [2.345, 2.781, 5.647], [3.814, 0.568, 5.787], [7.204, 8.84, 10.06], [1.762, 8.731, 9.279], [9.71, 2.343, 11.645], [2.765, 4.144, 6.502], [6.256, 7.944, 7.007], [6.164, 3.338, 12.149], [0.348, 7.954, 14.011], [8.501, 5.274, 8.244], [4.594, 1.226, 12.096], [6.557, 0.323, 5.669], [7.849, 10.387, 6.6], [8.72, 8.935, 10.626], [1.354, 8.564, 11.824], [1.267, 0.123, 5.475], [0.715, 2.698, 9.453], [5.297, 0.058, 7.958], [2.272, 2.344, 8.818], [1.971, 1.234, 7.688], [5.749, 4.013, 7.183], [7.004, 6.656, 6.388], [2.498, 8.531, 10.64], [9.519, 2.431, 24.032], [6.689, 2.482, 18.692], [6.73, 4.164, 20.743], [7.941, 7.626, 19.118], [9.467, 7.789, 20.51], [3.121, 4.18, 24.458], [1.678, 7.678, 22.937], [4.269, 5.928, 24.025], [0.275, 6.193, 20.347], [8.884, 0.992, 17.164], [3.947, 6.572, 19.226], [9.517, 5.93, 24.04], [5.519, 5.929, 22.44], [5.561, 0.678, 24.406], [0.49, 2.293, 20.306], [4.209, 4.037, 20.058], [8.369, 7.681, 24.467], [3.522, 9.32, 17.679], [8.372, 0.687, 24.466], [1.53, 0.64, 20.863], [8.37, 4.179, 24.462], [4.268, 9.426, 24.03], [0.068, 9.5, 20.344], [0.268, 9.424, 22.455], [8.014, 4.594, 16.713], [7.894, 4.277, 18.647], [0.175, 3.911, 13.83], [0.312, 4.182, 24.405], [4.164, 1.096, 19.507], [8.364, 7.316, 17.219], [1.231, 5.822, 18.644], [2.796, 9.427, 22.643], [6.583, 7.494, 20.797], [3.907, 1.662, 16.608], [4.628, 7.72, 17.707], [8.048, 2.432, 22.643], [0.312, 0.68, 24.405], [6.934, 7.68, 22.933], [6.596, 0.631, 20.66], [3.12, 7.678, 24.457], [9.52, 9.43, 24.042], [5.439, 5.803, 20.336], [8.047, 9.432, 22.656], [2.793, 5.929, 22.641], [8.226, 1.028, 19.042], [0.275, 2.429, 22.449], [1.809, 2.524, 18.712], [9.538, 0.8, 20.559], [0.267, 5.933, 22.453], [2.799, 2.427, 22.648], [5.562, 4.185, 24.405], [5.445, 2.43, 20.292], [3.121, 0.676, 24.461], [2.633, 0.683, 17.765], [1.282, 4.219, 20.759], [8.748, 9.533, 18.959], [9.01, 5.68, 19.45], [6.935, 0.682, 22.938], [1.444, 7.798, 20.82], [8.046, 5.932, 22.652], [5.56, 7.675, 24.401], [7.31, 6.325, 15.815], [6.932, 4.182, 22.933], [2.593, 4.44, 18.861], [4.268, 2.429, 24.037], [0.897, 10.002, 18.568], [5.522, 2.435, 22.455], [9.306, 2.871, 19.213], [0.311, 7.681, 24.415], [5.522, 9.425, 22.448], [1.683, 4.178, 22.932], [1.684, 0.678, 22.934], [2.245, 2.297, 14.313], [5.886, 9.363, 13.722], [10.245, 0.532, 12.284], [4.908, 9.653, 20.238], [0.189, 4.637, 11.104], [3.31, 7.662, 13.241], [6.48, 5.872, 18.628], [0.389, 5.551, 16.08], [8.356, 2.705, 14.503], [1.334, 0.584, 16.256], [3.324, 4.505, 17.038], [8.231, 7.633, 14.581], [4.974, 3.399, 16.378], [-0.323, 9.888, 16.798], [6.088, 8.743, 18.564], [5.506, 7.088, 16.074]]}, "run_times": ["melt and quench of 2 cells with the learned potential PET-MAD, 64 runs (160 atoms): 1,852 to 6,949 s each on 4 vCPUs (AMD EPYC, Intel Xeon).", "r²SCAN relaxation, 125 runs (160 atoms): 99 to 931 s each on 16 vCPUs (AMD EPYC, Intel Xeon).", "HSE06 single point, 3 runs (160 atoms): 389 to 431 s each on 16 vCPUs (AMD EPYC)."]}